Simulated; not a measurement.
{"property": "binding of a point defect to a dislocation", "host": "CdTe", "host_structure": "zinc-blende", "dislocation": "perfect screw dislocation", "burgers_vector": "1/2⟨110⟩, 4.64 Å long", "line": "⟨110⟩", "form": "shuffle set, in the middle of a six-membered ring (rings as seen along the line)", "defect": "Cl in place of Te", "series": ["Substitutes for Te, and its vacancy, at the perfect screw dislocation (shuffle set) in CdTe, by defect", "Cl in place of Te at the dislocations of CdTe, by dislocation"], "definition": "The defect's energy in the perfect crystal less that at its best place found at the core, each over the same cell without it, so that a positive value means attraction. The defect is defined by the atoms added and removed, and may take any shape. The main value has the Fermi level at the middle of each method's own gap, and on each side the charge that HSE06 makes stable there, among those found. The cores' own bands keep their filling.", "cell": "A periodic cell of 576 atoms, 18.5 Å long along the line, has two straight dislocations of opposite sign. Each lies 23 Å from the nearest other, and the cell was strained to cancel its mean stress, except along the line. They were begun undissociated, and the cell is too small for widely split partials. One dislocation takes the defect.", "method": "Plane-wave PAW DFT in our DFT code, at 0 K, with no vibrations or spin–orbit coupling. Every run has a cutoff of 330 eV (the middle of its fade, and below the program's default for many elements), with our DFT code's larger frozen core for Cd and Te, and Gaussian smearing of 0.01 eV. r²SCAN relaxed the structures, at its own lattice. The values in HSE06 and a dielectric-dependent r²SCAN hybrid (13.3% exact exchange, which is 1/ε∞ in r²SCAN) are single points on those. Each supercell's energy follows our DFT code's search for lower electronic states, magnetic ones included. The reference is a perfect supercell of 576 atoms with the same length along the line. Forces are under 0.02 eV/Å, at the k-point (¼, ¼, ¼). Charged cells have Kumagai and Oba's correction, with r²SCAN's static permittivity (a mean of 10.7), and the two cells are aligned by the potential at the atoms farthest from the cores. A charge counts only where our own test finds its carriers bound to the defect, and not spread through the cell or along a core. A carrier that only a hybrid's own relaxation would trap is missed.", "search": "At the core the learned potential PET-MAD made 57 relaxations, from unlike sites and from random leaps. At each charge of the main search another learned potential relaxed 37 starts. DFT relaxed 12 structures: the lowest of those and some sites picked for their strain or bonding, and at other charges its own lowest. The perfect crystal was searched likewise, with 9 in DFT.", "known_errors": "This kind of calculation missed its small check against measurements. In Si, r²SCAN binds neutral O 44% and neutral B 90% more strongly than measured, and neutral Au 53% more weakly, though measurements average over sites. A weaker check of sites, mostly against images of nitride alloys, passed with 9 of 10: in eight cases in GaN, AlN and diamond (four from one experiment) r²SCAN puts the solute on the observed side of the core, as its size alone would, and in GaN it picks the dislocation that gathers more Al, but not the one that gathers more Mg. Binding energies in other hosts, and the charge levels, are unchecked. In 15 repeats, a cell with 1.8 times the atoms changed r²SCAN's binding by 0.025 eV (3%) on average, and by up to 0.08 eV (20%) for a charged dopant in GaAs. In 5, a longer line changed it by 0.016 eV (1%) on average. In 29 random cases, two searches from different seeds, one twice as wide and neither with exchanges of atoms, gave main values within 0.05 eV in 25. For a vacancy and an interstitial in SiC they differed by 0.6 and 0.7 eV (19 and 66%). In 6 cases the energy at some charge differed by over 0.1 eV, so the other charges and the levels are less sure. On 67 bindings in 14 semiconductors, r²SCAN in VASP differed by 0.024 eV (2%) on average, and at most by 0.18 eV (43%), for Cu in InP. That leaves out five in which VASP ended in another spin state, and those in which it gave no value. In 58 tests of r²SCAN, PBEsol and RPBE on small cells, these settings gave forces within 0.5% of those at 600 eV with the default cores.", "charge": {"at_the_core": 1, "in_the_perfect_crystal": 1}, "binding_energy_eV": {"r²SCAN": 0.6, "HSE06": 0.66, "dielectric-dependent r²SCAN hybrid": 0.66}, "agreement": "All find attraction. They span 0.06 eV, or 9% of their mean size.", "by_charge": {"+1": {"r²SCAN at the core": "3 Cd at 2.64–2.78 Å, 0.0 μB", "r²SCAN in the perfect crystal": "4 Cd at 2.91–2.92 Å, 0.0 μB", "binding_eV": {"r²SCAN": 0.6, "HSE06": 0.66}}, "0": {"r²SCAN at the core": "leaves electrons in a band", "r²SCAN in the perfect crystal": "leaves electrons in a band"}, "−1": {"r²SCAN at the core": "not calculated", "r²SCAN in the perfect crystal": "leaves electrons in a band"}}, "charge_levels": {"about": "Transitions between the charges that count, in eV above the perfect crystal's valence edge, so with no shallow, hydrogen-like ones. HSE06 has only the charges that r²SCAN makes stable, or nearly so, in or near its gap, at the core or in the crystal. The core's are given only within the window in which the clean core stays neutral, as judged by the clean array's bands and by opening a bond to trap two carriers. Here it's narrowed by a deeper trap, which separate runs found by relaxing a guest's charged form without the guest.", "r²SCAN": {"crystal's_gap": 1.17, "in_the_perfect_crystal": "none found", "window": [0.12, 1.07], "at_the_core": "none found", "binding_eV_with_the_Fermi_level_at_the_window's_ends": [0.6, 0.6]}, "HSE06": {"crystal's_gap": 1.52, "in_the_perfect_crystal": "none found", "window": [0.25, 1.41], "at_the_core": "none found", "binding_eV_with_the_Fermi_level_at_the_window's_ends": [0.66, 0.66]}}, "by_place": {"about": "r²SCAN's binding at each unlike place that it relaxed, with the charge +1 there and in the perfect crystal.", "columns": ["x from the core's middle (Å)", "y", "the clean site's volume (% over the crystal's)", "nearest atoms", "binding (eV)"], "rows": [[1.6, 1.6, -1.7, "3 Cd at 2.64–2.78 Å", 0.6], [-0.9, -2.1, -1.4, "3 Cd at 2.64–2.77 Å", 0.59], [3.0, -2.2, -2.9, "3 Cd at 2.69–2.75 Å", 0.5], [3.1, -2.1, -2.9, "2 Cd at 2.60–2.61 Å", 0.4], [3.1, -2.2, -2.9, "2 Cd at 2.58 Å", 0.39], [4.1, 5.4, 0.7, "3 Cd at 2.71–2.78 Å", 0.09], [-13.6, 9.4, -0.1, "4 Cd at 2.87–2.96 Å", 0.02, "between the dislocations"]]}, "structures_in_r²SCAN": {"about": "Of the main states. Atoms are given in Å from the guest, with z along the line, and at the core y normal to {111}. The crystal's nearest neighbours are 2.84 Å apart. A Löwdin charge depends on its basis, and suits only a comparison of the two places.", "clean_core": {"period_ang": 4.64, "in_9.27_ang_of_line": {"rings_of_3_4_5_or_7_atoms": {}, "atoms_without_their_four_usual_neighbours": {}}, "shortest_and_longest_bonds_ang": {"Cd–Te": [2.8, 3.01]}, "least_and_greatest_bond_angle_deg": [89, 134]}, "at_the_core": {"ang_from_the_core's_middle": 2.3, "clean_site's_Voronoi_volume_percent_over_the_crystal's": -1.7, "clean_site's_neighbours": {"Cd": 4}, "electron's_potential_energy_at_the_clean_site_over_the_far_atoms'_eV": 0.04, "nearest_atoms": "3 Cd at 2.64–2.78 Å", "ang_off_its_site": 0.88, "host_atoms_that_moved_over_0.3_bonds": 1, "Lowdin_charge_e": -0.68, "moment_added_to_the_cell_muB": 0.0, "charge_correction_eV": 0.06, "atoms": ["Cl 0.00 0.00 0.00", "Cd -1.75 1.16 -1.60", "Cd 2.42 1.20 0.28", "Cd -0.17 -2.67 -0.77", "Te 1.06 -3.38 1.69", "Te -0.38 0.13 -3.97", "Te 3.70 0.24 -2.05", "Te -4.27 0.39 -0.43", "Te 3.52 0.25 2.68", "Te -1.76 3.98 -1.28", "Te 2.17 4.00 0.70", "Te -2.79 -3.30 -1.77", "Cd -0.36 -2.46 4.06", "Te 1.22 -3.54 -3.06", "Cd -4.26 -2.38 0.44", "Cd 3.76 -2.54 2.00", "Cd 2.24 1.20 -4.27", "Cd -2.28 1.68 4.09"]}, "in_the_perfect_crystal": {"nearest_atoms": "4 Cd at 2.91–2.92 Å", "ang_off_its_site": 0.0, "host_atoms_that_moved_over_0.3_bonds": 0, "Lowdin_charge_e": -0.69, "moment_added_to_the_cell_muB": 0.0, "charge_correction_eV": 0.06, "atoms": ["Cl 0.00 0.00 0.00", "Cd 2.74 0.97 0.00", "Cd 0.00 -2.91 0.00", "Cd -1.38 0.97 -2.39", "Cd -1.37 0.97 2.39", "Te 3.97 -0.02 -2.32", "Te 1.34 -3.74 -2.32", "Te 2.63 3.77 0.00", "Te -1.32 3.77 -2.28", "Te 3.97 -0.02 2.32", "Te -1.31 3.77 2.28", "Te -4.00 -0.02 -2.28", "Te 1.34 -3.74 2.32", "Te -4.00 -0.02 2.28", "Te -2.68 -3.74 0.00", "Te 0.02 -0.02 -4.61", "Te 0.02 -0.02 4.61"]}}, "run_times": ["r²SCAN relaxation of the host alone in the dipole's cell, with a search for lower electronic states, in our DFT code (576 atoms): 68 s on one H100.", "a search of a defect's sites and shapes, with the learned potential PET-MAD, 2 runs (576 atoms): 186 to 320 s each on 16 vCPUs (AMD EPYC).", "r²SCAN relaxation of the defect in the dipole's cell, with a search for lower electronic states, in our DFT code, 12 runs (576 atoms): 67 to 137 s each on one H100.", "relaxations with a learned potential, and not DFT, 6 runs (576 atoms): 5 to 8 s each on one shared H100.", "r²SCAN relaxation of the host after the guest has left, in the dipole's cell, with a search for lower electronic states, in our DFT code (576 atoms): 79 s on one H100.", "HSE06 single point of the defect in the dipole's cell, with a search for lower electronic states, in our DFT code (576 atoms): 181 s on one H100.", "HSE06 single point of the host alone in the dipole's cell, with a search for lower electronic states, in our DFT code (576 atoms): 155 s on one H100.", "r²SCAN relaxation of carriers that the clean core traps, in the dipole's cell, with a search for lower electronic states, in our DFT code (576 atoms): 76 s on one H100.", "r²SCAN relaxation of carriers that the clean core traps, in the dipole's cell, with a search for lower electronic states, in our DFT code (576 atoms): 81 s on one H200.", "dielectric-dependent r²SCAN hybrid single point of the defect in the dipole's cell, with a search for lower electronic states, in our DFT code (576 atoms): 225 s on one H100.", "dielectric-dependent r²SCAN hybrid single point of the host alone in the dipole's cell, with a search for lower electronic states, in our DFT code (576 atoms): 225 s on one H100.", "r²SCAN relaxation of the host alone in the perfect supercell, with a search for lower electronic states, in our DFT code (576 atoms): 61 s on one H100.", "r²SCAN relaxation of the defect in the perfect supercell, with a search for lower electronic states, in our DFT code, 9 runs (576 atoms): 69 to 101 s each on one H100.", "HSE06 single point of the defect in the perfect supercell, with a search for lower electronic states, in our DFT code (576 atoms): 181 s on one H100.", "HSE06 single point of the host alone in the perfect supercell, with a search for lower electronic states, in our DFT code (576 atoms): 135 s on one H200.", "dielectric-dependent r²SCAN hybrid single point of the defect in the perfect supercell, with a search for lower electronic states, in our DFT code (576 atoms): 247 s on one H100.", "dielectric-dependent r²SCAN hybrid single point of the host alone in the perfect supercell, with a search for lower electronic states, in our DFT code (576 atoms): 201 s on one H200."]}